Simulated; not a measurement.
{"series": "Responses to fields and strains: AlN with 12 Sr on cation sites and 12 X on cation sites, in a cell of 48 formula units, stress-free", "what_changes": "the element X", "about": "These values are gathered from the members' own records, and the series may have further members that aren't given here. A pair of members is compared in the methods that have both. The methods disagree on it if two put it in opposite orders, each by more than any stated margin, and it's otherwise too close to tell if one is within that margin. Signs are counted likewise. A percentage is null where the mean size is within the margin. Agreement between methods doesn't show that they're right.", "quantities": [{"quantity": "the wurtzite phase's static permittivity along c", "methods_and_checks": ["DFT, for one domain at 0 K, from structures that the learned potential PET-MAD proposed. Each functional has its own relaxations. Against measurements, the static permittivity of stress-free cells in r²SCAN+rVV10 had errors of −35 to +15% (9 values) in AlN and its alloys."], "members": [{"member": "Ti", "r²SCAN+rVV10": 14.76, "r²SCAN": 14.64, "PBEsol": 16.12, "LDA": 16.45, "HSE06": 14.56}, {"member": "Zr", "r²SCAN+rVV10": 15.96, "r²SCAN": 15.98, "PBEsol": 17.08, "LDA": 16.82, "HSE06": 15.85}, {"member": "Hf", "r²SCAN+rVV10": 14.8, "r²SCAN": 14.92, "PBEsol": 16.01, "LDA": 15.63, "HSE06": 14.99}, {"member": "Si", "note": "No value in r²SCAN+rVV10. It had 1 of its 24 columns turn over."}, {"member": "Ge", "r²SCAN+rVV10": 12.87, "r²SCAN": 13.23, "PBEsol": 13.67, "LDA": 13.19, "HSE06": 12.97}, {"member": "Sn", "note": "Its own record lists a doubt. In r²SCAN+rVV10 and r²SCAN the wurtzite phase's gap is under 0.6 eV, where a functional's error in the gap can weigh heavily on the responses.", "r²SCAN+rVV10": 13.61, "r²SCAN": 13.93, "HSE06": 13.67}], "agreement": {"margin": 0.05, "all methods": {"on_each_member's_sign": {"agree": 5, "disagree": 0}, "on_each_pair's_order": {"agree": 9, "disagree": 1}}, "r²SCAN against r²SCAN+rVV10": {"on_each_member's_sign": {"agree": 5, "disagree": 0}, "on_each_pair's_order": {"agree": 9, "disagree": 0, "too_close_to_tell": 1}, "mean_difference": 0.14, "mean_absolute_difference_as_percent_of_the_mean_size": 1.3, "mean_absolute_difference_in_changes_between_members_as_percent_of_their_mean_size": 17.1}, "HSE06 against r²SCAN+rVV10": {"on_each_member's_sign": {"agree": 5, "disagree": 0}, "on_each_pair's_order": {"agree": 9, "disagree": 0, "too_close_to_tell": 1}, "mean_difference": 0.008, "mean_absolute_difference_as_percent_of_the_mean_size": 0.9, "mean_absolute_difference_in_changes_between_members_as_percent_of_their_mean_size": 13.4}, "PBEsol against r²SCAN+rVV10": {"on_each_member's_sign": {"agree": 4, "disagree": 0}, "on_each_pair's_order": {"agree": 5, "disagree": 0, "too_close_to_tell": 1}, "mean_difference": 1.12, "mean_absolute_difference_as_percent_of_the_mean_size": 7.7, "mean_absolute_difference_in_changes_between_members_as_percent_of_their_mean_size": 19.0}, "LDA against r²SCAN+rVV10": {"on_each_member's_sign": {"agree": 4, "disagree": 0}, "on_each_pair's_order": {"agree": 5, "disagree": 0, "too_close_to_tell": 1}, "mean_difference": 0.925, "mean_absolute_difference_as_percent_of_the_mean_size": 6.3, "mean_absolute_difference_in_changes_between_members_as_percent_of_their_mean_size": 44.5}}}, {"quantity": "the wurtzite phase's e33, in C/m²", "methods_and_checks": ["DFT, for one domain at 0 K, from structures that the learned potential PET-MAD proposed. Each functional has its own relaxations. Against measurements, the constants e of stress-free cells in r²SCAN+rVV10 had errors of −13 to +24% (14 values) in AlN and its alloys."], "members": [{"member": "Ti", "r²SCAN+rVV10": 1.5, "r²SCAN": 1.4, "PBEsol": 1.7, "LDA": 1.96, "HSE06": 1.43}, {"member": "Zr", "r²SCAN+rVV10": 1.99, "r²SCAN": 1.88, "PBEsol": 2.02, "LDA": 2.08, "HSE06": 1.86}, {"member": "Hf", "r²SCAN+rVV10": 1.71, "r²SCAN": 1.65, "PBEsol": 1.72, "LDA": 1.82, "HSE06": 1.66}, {"member": "Si", "note": "No value in r²SCAN+rVV10. It had 1 of its 24 columns turn over."}, {"member": "Ge", "r²SCAN+rVV10": 0.73, "r²SCAN": 0.62, "PBEsol": 0.86, "LDA": 0.93, "HSE06": 0.65}, {"member": "Sn", "note": "Its own record lists a doubt. In r²SCAN+rVV10 and r²SCAN the wurtzite phase's gap is under 0.6 eV, where a functional's error in the gap can weigh heavily on the responses.", "r²SCAN+rVV10": 1.33, "r²SCAN": 1.33, "HSE06": 1.46}], "agreement": {"margin": 0.015, "all methods": {"on_each_member's_sign": {"agree": 5, "disagree": 0}, "on_each_pair's_order": {"agree": 8, "disagree": 2}}, "r²SCAN against r²SCAN+rVV10": {"on_each_member's_sign": {"agree": 5, "disagree": 0}, "on_each_pair's_order": {"agree": 10, "disagree": 0}, "mean_difference": -0.076, "mean_absolute_difference_as_percent_of_the_mean_size": 5.2, "mean_absolute_difference_in_changes_between_members_as_percent_of_their_mean_size": 9.3}, "HSE06 against r²SCAN+rVV10": {"on_each_member's_sign": {"agree": 5, "disagree": 0}, "on_each_pair's_order": {"agree": 9, "disagree": 1}, "mean_difference": -0.04, "mean_absolute_difference_as_percent_of_the_mean_size": 6.3, "mean_absolute_difference_in_changes_between_members_as_percent_of_their_mean_size": 19.0}, "PBEsol against r²SCAN+rVV10": {"on_each_member's_sign": {"agree": 4, "disagree": 0}, "on_each_pair's_order": {"agree": 6, "disagree": 0}, "mean_difference": 0.0925, "mean_absolute_difference_as_percent_of_the_mean_size": 6.2, "mean_absolute_difference_in_changes_between_members_as_percent_of_their_mean_size": 16.8}, "LDA against r²SCAN+rVV10": {"on_each_member's_sign": {"agree": 4, "disagree": 0}, "on_each_pair's_order": {"agree": 5, "disagree": 1}, "mean_difference": 0.215, "mean_absolute_difference_as_percent_of_the_mean_size": 14.5, "mean_absolute_difference_in_changes_between_members_as_percent_of_their_mean_size": 30.1}}}, {"quantity": "the wurtzite phase's d33 with its plane clamped, in pm/V", "methods_and_checks": ["DFT, for one domain at 0 K, from structures that the learned potential PET-MAD proposed. Each functional has its own relaxations. Against measurements, the constants d of stress-free cells in r²SCAN+rVV10 had errors of −22 to +28% (9 values) in AlN and its alloys."], "members": [{"member": "Ti", "r²SCAN+rVV10": 7.65, "r²SCAN": 7.12, "PBEsol": 9.55, "LDA": 10.87, "HSE06": 7.22}, {"member": "Zr", "r²SCAN+rVV10": 14.23, "r²SCAN": 13.41, "PBEsol": 15.63, "LDA": 14.32, "HSE06": 13.24}, {"member": "Hf", "r²SCAN+rVV10": 10.87, "r²SCAN": 10.21, "PBEsol": 12.13, "LDA": 12.82, "HSE06": 10.5}, {"member": "Si", "note": "No value in r²SCAN+rVV10. It had 1 of its 24 columns turn over."}, {"member": "Ge", "r²SCAN+rVV10": 2.9, "r²SCAN": 2.52, "PBEsol": 3.68, "LDA": 3.74, "HSE06": 2.6}, {"member": "Sn", "note": "Its own record lists a doubt. In r²SCAN+rVV10 and r²SCAN the wurtzite phase's gap is under 0.6 eV, where a functional's error in the gap can weigh heavily on the responses.", "r²SCAN+rVV10": 6.45, "r²SCAN": 6.52, "HSE06": 7.14}], "agreement": {"margin": 0.05, "all methods": {"on_each_member's_sign": {"agree": 5, "disagree": 0}, "on_each_pair's_order": {"agree": 10, "disagree": 0}}, "r²SCAN against r²SCAN+rVV10": {"on_each_member's_sign": {"agree": 5, "disagree": 0}, "on_each_pair's_order": {"agree": 10, "disagree": 0}, "mean_difference": -0.464, "mean_absolute_difference_as_percent_of_the_mean_size": 5.8, "mean_absolute_difference_in_changes_between_members_as_percent_of_their_mean_size": 7.6}, "HSE06 against r²SCAN+rVV10": {"on_each_member's_sign": {"agree": 5, "disagree": 0}, "on_each_pair's_order": {"agree": 10, "disagree": 0}, "mean_difference": -0.28, "mean_absolute_difference_as_percent_of_the_mean_size": 6.6, "mean_absolute_difference_in_changes_between_members_as_percent_of_their_mean_size": 12.9}, "PBEsol against r²SCAN+rVV10": {"on_each_member's_sign": {"agree": 4, "disagree": 0}, "on_each_pair's_order": {"agree": 6, "disagree": 0}, "mean_difference": 1.34, "mean_absolute_difference_as_percent_of_the_mean_size": 15.0, "mean_absolute_difference_in_changes_between_members_as_percent_of_their_mean_size": 9.4}, "LDA against r²SCAN+rVV10": {"on_each_member's_sign": {"agree": 4, "disagree": 0}, "on_each_pair's_order": {"agree": 6, "disagree": 0}, "mean_difference": 1.52, "mean_absolute_difference_as_percent_of_the_mean_size": 17.1, "mean_absolute_difference_in_changes_between_members_as_percent_of_their_mean_size": 28.2}}}, {"quantity": "the wurtzite phase's thickness coupling kt², in %", "methods_and_checks": ["DFT, for one domain at 0 K, from structures that the learned potential PET-MAD proposed. Each functional has its own relaxations. Against measurements, the coupling of stress-free cells in r²SCAN+rVV10 had errors of −4 to +94% (7 values) in AlN and its alloys."], "members": [{"member": "Ti", "r²SCAN+rVV10": 8.1, "r²SCAN": 7.1, "PBEsol": 10.2, "LDA": 12.7, "HSE06": 7.4}, {"member": "Zr", "r²SCAN+rVV10": 16.7, "r²SCAN": 15.1, "PBEsol": 17.3, "LDA": 16.7, "HSE06": 15.0}, {"member": "Hf", "r²SCAN+rVV10": 12.5, "r²SCAN": 11.3, "PBEsol": 12.9, "LDA": 14.5, "HSE06": 11.6}, {"member": "Si", "note": "No value in r²SCAN+rVV10. It had 1 of its 24 columns turn over."}, {"member": "Ge", "r²SCAN+rVV10": 1.8, "r²SCAN": 1.3, "PBEsol": 2.5, "LDA": 2.9, "HSE06": 1.4}, {"member": "Sn", "note": "Its own record lists a doubt. In r²SCAN+rVV10 and r²SCAN the wurtzite phase's gap is under 0.6 eV, where a functional's error in the gap can weigh heavily on the responses.", "r²SCAN+rVV10": 6.7, "r²SCAN": 6.6, "HSE06": 7.9}], "agreement": {"margin": 0.15, "all methods": {"on_each_member's_sign": {"agree": 5, "disagree": 0}, "on_each_pair's_order": {"agree": 9, "disagree": 1}}, "r²SCAN against r²SCAN+rVV10": {"on_each_member's_sign": {"agree": 5, "disagree": 0}, "on_each_pair's_order": {"agree": 10, "disagree": 0}, "mean_difference": -0.88, "mean_absolute_difference_as_percent_of_the_mean_size": 9.6, "mean_absolute_difference_in_changes_between_members_as_percent_of_their_mean_size": 10.4}, "HSE06 against r²SCAN+rVV10": {"on_each_member's_sign": {"agree": 5, "disagree": 0}, "on_each_pair's_order": {"agree": 9, "disagree": 1}, "mean_difference": -0.5, "mean_absolute_difference_as_percent_of_the_mean_size": 10.7, "mean_absolute_difference_in_changes_between_members_as_percent_of_their_mean_size": 17.7}, "PBEsol against r²SCAN+rVV10": {"on_each_member's_sign": {"agree": 4, "disagree": 0}, "on_each_pair's_order": {"agree": 6, "disagree": 0}, "mean_difference": 0.95, "mean_absolute_difference_as_percent_of_the_mean_size": 9.7, "mean_absolute_difference_in_changes_between_members_as_percent_of_their_mean_size": 10.6}, "LDA against r²SCAN+rVV10": {"on_each_member's_sign": {"agree": 4, "disagree": 0}, "on_each_pair's_order": {"agree": 6, "disagree": 0}, "mean_difference": 1.92, "mean_absolute_difference_as_percent_of_the_mean_size": 19.7, "mean_absolute_difference_in_changes_between_members_as_percent_of_their_mean_size": 29.9}}}, {"quantity": "the wurtzite phase's C33, in GPa", "methods_and_checks": ["DFT, for one domain at 0 K, from structures that the learned potential PET-MAD proposed. Each functional has its own relaxations. Against measurements, the stiffness of stress-free cells in r²SCAN+rVV10 had errors of −16 to +14% (19 values) in AlN and its alloys."], "members": [{"member": "Ti", "r²SCAN+rVV10": 196.0, "r²SCAN": 197.0, "PBEsol": 179.0, "LDA": 180.0, "HSE06": 198.0}, {"member": "Zr", "r²SCAN+rVV10": 140.0, "r²SCAN": 140.0, "PBEsol": 129.0, "LDA": 145.0, "HSE06": 141.0}, {"member": "Hf", "r²SCAN+rVV10": 158.0, "r²SCAN": 162.0, "PBEsol": 142.0, "LDA": 142.0, "HSE06": 158.0}, {"member": "Si", "note": "No value in r²SCAN+rVV10. It had 1 of its 24 columns turn over."}, {"member": "Ge", "r²SCAN+rVV10": 251.0, "r²SCAN": 247.0, "PBEsol": 234.0, "LDA": 248.0, "HSE06": 249.0}, {"member": "Sn", "note": "Its own record lists a doubt. In r²SCAN+rVV10 and r²SCAN the wurtzite phase's gap is under 0.6 eV, where a functional's error in the gap can weigh heavily on the responses.", "r²SCAN+rVV10": 207.0, "r²SCAN": 204.0, "HSE06": 204.0}], "agreement": {"margin": 1.5, "all methods": {"on_each_member's_sign": {"agree": 5, "disagree": 0}, "on_each_pair's_order": {"agree": 9, "disagree": 1}}, "r²SCAN against r²SCAN+rVV10": {"on_each_member's_sign": {"agree": 5, "disagree": 0}, "on_each_pair's_order": {"agree": 10, "disagree": 0}, "mean_difference": -0.4, "mean_absolute_difference_as_percent_of_the_mean_size": 1.3, "mean_absolute_difference_in_changes_between_members_as_percent_of_their_mean_size": 7.4}, "HSE06 against r²SCAN+rVV10": {"on_each_member's_sign": {"agree": 5, "disagree": 0}, "on_each_pair's_order": {"agree": 10, "disagree": 0}, "mean_difference": -0.4, "mean_absolute_difference_as_percent_of_the_mean_size": 0.8, "mean_absolute_difference_in_changes_between_members_as_percent_of_their_mean_size": 4.8}, "PBEsol against r²SCAN+rVV10": {"on_each_member's_sign": {"agree": 4, "disagree": 0}, "on_each_pair's_order": {"agree": 6, "disagree": 0}, "mean_difference": -15.2, "mean_absolute_difference_as_percent_of_the_mean_size": 8.2, "mean_absolute_difference_in_changes_between_members_as_percent_of_their_mean_size": 5.1}, "LDA against r²SCAN+rVV10": {"on_each_member's_sign": {"agree": 4, "disagree": 0}, "on_each_pair's_order": {"agree": 5, "disagree": 1}, "mean_difference": -7.5, "mean_absolute_difference_as_percent_of_the_mean_size": 5.4, "mean_absolute_difference_in_changes_between_members_as_percent_of_their_mean_size": 20.5}}}]}